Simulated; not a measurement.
{"formula": "MgCu5Ga7", "space_group": "Imm2", "property": "orbital make-up of the electronic states", "method": {"name": "r²SCAN, with Löwdin's projections of the states", "program": "our DFT code", "known_error": "In our tests on 61 crystals, our DFT code and VASP agreed within 0.05 eV on a centre and 1 point on a share nine times in ten, but another choice of orbitals often changes a share by 10 to 60% of itself, and typically moves a centre by 0.1 eV, or by 0.3 for an early metal's d and 0.7 for a metal's p."}, "notes": ["Our DFT code projects the states on free atoms' orbitals, made orthogonal by Löwdin's method, and our own script averages over energy, so counts and shares are approximate.", "A shell's centre is the mean energy of the middle 80% of its filled states, over all its element's atoms, and its marks are the means around their 10% and 90% points. Its count includes its share of the bonds, so a formally empty shell has one too.", "Energies are from the Fermi level, and states are counted down to −12 eV, or −17 for Ga 4s and Ga 4p. A shell may have gaps between its marks, so its centre is a mean and needn't be a level. Weight in a distant band can pull a mark far out, and the centre too.", "Densities of states are of both spins, and are converged to about 5%, except beside narrow peaks and in dips. Those at the Fermi level are averaged over about 0.1 eV, so beside a steep edge they take in its tail.", "The rest of the states lies in shells that aren't named, such as most elements' outer s, or in no orbital, as between the atoms. Most metals' empty p shells aren't projected on, so their neighbours' counts and shares take in part of that weight."], "values": {"filled_shells": {"Cu 3d": {"electrons_per_atom": 9.7, "centre_eV": -3.83, "lower_mark_eV": -5.0, "upper_mark_eV": -2.7}, "Ga 4s": {"electrons_per_atom": 1.2, "centre_eV": -6.63, "lower_mark_eV": -10.7, "upper_mark_eV": -1.4}, "Ga 4p": {"electrons_per_atom": 2.4, "centre_eV": -4.25, "lower_mark_eV": -9.1, "upper_mark_eV": -0.8}}, "states_at_the_fermi_level_per_eV_per_atom": 0.25, "mean_states_per_eV_per_atom_in_ranges_from_the_fermi_level": {"−1.5 to 0 eV": 0.3, "−0.3 to 0 eV": 0.26, "0 to 0.3 eV": 0.25, "0 to 1.5 eV": 0.27}, "shares_at_the_fermi_level_percent": {"Ga 4p": 53, "Ga 4s": 19, "Cu 3d": 13, "the rest": 14}, "states_at_the_fermi_level_per_eV_per_atom_of_its_element": {"Cu 3d": 0.088, "Ga 4s": 0.089, "Ga 4p": 0.25}}, "structure": {"cell": {"a": 5.102, "b": 8.752, "c": 8.469}, "sites": [["Mg", "2a", 0, 0, 0], ["Cu", "2b", 0, 0.5, 0.2833], ["Cu", "8e", 0.2476, 0.2517, 0.7731], ["Ga", "2a", 0, 0, 0.3686], ["Ga", "2a", 0, 0, 0.6691], ["Ga", "2b", 0, 0.5, 0.7625], ["Ga", "4d", 0, 0.314, 0.5162], ["Ga", "4d", 0, 0.336, 0.0321]], "relaxed_in": "r²SCAN", "starting_structure": "a calculated one from the Alexandria database"}, "ground_state": {"method": "r²SCAN", "program": "our DFT code", "energy_above_hull_meV_per_atom": 62, "magnetic_order": "none"}, "notes_on_the_results": {"notes": ["Within 1.5 eV of the Fermi level the density of states, per eV and atom and averaged over about 0.1 eV, is highest (0.37) at −0.80 eV. Within 1.5 eV of the Fermi level it is lowest (0.20) at +0.50 eV."]}, "run_times": {"this_property": ["Our DFT code, r²SCAN single point with density of states (13 atoms, 8×8×8 k-mesh, 15×15×15 k-mesh for the density of states): 2.3 min on 16 vCPUs (Intel Xeon)."]}}